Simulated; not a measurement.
{"formula": "TaVCo2Sn2", "space_group": "Pm", "property": "Bader charges", "method": {"name": "r²SCAN, with Bader's analysis of the density", "program": "our DFT code", "known_error": "In our tests on over 100 crystals, our DFT code's and VASP's mean charges of an element differed by 0.01 e in the median, and by about 0.3 e at most, in perchlorates, where our DFT code's match a calculation with all the electrons."}, "notes": ["Sites are numbered by element in the order of the structure's list, and are given only where an element's atoms differ by 0.05 e or more.", "A Bader charge is not an oxidation state: in a salt it's usually smaller, and in an alloy it also counts how the atoms share the space.", "Our own script averages the atoms' charges, and gives any maximum of the density on a bond between two like atoms of a non-metal or metalloid to those atoms.", "The values leave out spin–orbit coupling.", "The remaining notes are on the crystal's structure and ground state.", "r²SCAN puts the magnetic metals Cr, Fe and Co too low in energy beside many of their compounds, so one that has been made can seem unstable, most of all where that element is among its competing phases.", "In an intermetallic compound, boride, carbide or silicide of a transition metal, the gap in r²SCAN can be too wide as well as too narrow."], "structure": {"cell": {"a": 8.264, "b": 4.138, "c": 12.399, "beta": 109.48}, "sites": [["Ta", "1a", 0, 0, 0], ["Ta", "1a", 0.2499, 0, 0.4986], ["Ta", "1a", 0.5015, 0, 0.0013], ["Ta", "1b", 0.1244, 0.5, 0.7484], ["V", "1a", 0.7506, 0, 0.5003], ["V", "1b", 0.3761, 0.5, 0.2515], ["V", "1b", 0.6264, 0.5, 0.7505], ["V", "1b", 0.8757, 0.5, 0.25], ["Co", "1a", 0.0584, 0, 0.6222], ["Co", "1a", 0.3155, 0, 0.1282], ["Co", "1a", 0.565, 0, 0.6241], ["Co", "1a", 0.8138, 0, 0.1286], ["Co", "1b", 0.1881, 0.5, 0.3726], ["Co", "1b", 0.4403, 0.5, 0.8738], ["Co", "1b", 0.6861, 0.5, 0.3746], ["Co", "1b", 0.9342, 0.5, 0.8737], ["Sn", "1a", 0.1256, 0, 0.2498], ["Sn", "1a", 0.3798, 0, 0.7487], ["Sn", "1a", 0.6273, 0, 0.2542], ["Sn", "1a", 0.8697, 0, 0.7475], ["Sn", "1b", 0.2518, 0.5, 0.0027], ["Sn", "1b", 0.5053, 0.5, 0.5003], ["Sn", "1b", 0.7513, 0.5, 0.002], ["Sn", "1b", 0.9936, 0.5, 0.4955]], "relaxed_in": "r²SCAN", "starting_structure": "a calculated one from the Open Quantum Materials Database"}, "values": {"mean_charges_e": {"Ta": 1.2, "V": 1.05, "Co": -1.07, "Sn": -0.05}, "charges_of_unlike_sites_e": {"Co1": -1.1, "Co2": -1.06, "Co3": -1.03, "Co4": -1.07, "Co5": -1.07, "Co6": -1.1, "Co7": -1.0, "Co8": -1.1}, "mean_basin_volumes_Å3": {"Ta": 15.7, "V": 11.8, "Co": 15.6, "Sn": 20.6}}, "ground_state": {"method": "r²SCAN", "program": "our DFT code", "energy_above_hull_meV_per_atom": 15, "magnetic_order": "none"}, "run_times": {"this_property": ["Our DFT code, r²SCAN single point with Bader charges (24 atoms, 120 k-points): 2.0 min on 16 vCPUs (Intel Xeon)."]}}